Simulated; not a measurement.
{"formula": "Ca2PuZrN4", "space_group": "P2/m", "property": "refractive index and optical absorption", "method": {"name": "r²SCAN by independent particles, moved to HSE06's gap, without excitons, local fields, phonons or spin–orbit coupling", "program": "dft", "known_error": "In our test on PbTe, whose gap spin–orbit coupling nearly closes, this method falsely made it a solar cell of 28% efficiency."}, "notes": ["Spin–orbit coupling, which is left out, splits a partly filled f shell, and may change the gap and this spectrum markedly.", "The onsets share the error of HSE06's gap. We have no test on such magnets, and in our tests on four magnetic dioxides of actinides HSE06 missed the measured gap by 0.3 eV on average.", "The remaining notes are on the crystal's structure and ground state.", "A partly filled 5f shell has several states in r²SCAN, and a calculation can end in one that is up to 0.1 eV per atom above the lowest, with another gap and another ranking of the magnetic orders.", "r²SCAN puts the filled 5f levels of plutonium too high and the empty ones too low, so the real gap may be much wider than r²SCAN's.", "The ground state's two gaps alone don't show whether spin–orbit coupling has inverted the bands.", "With spin–orbit coupling a gap in r²SCAN is usually too narrow, unless the bands are inverted, so it needn't be nearer the real one than the gap without.", "r²SCAN can choose the wrong magnetic order, or give one to a crystal that really has none."], "caution": "Some of these results are doubtful; see the notes after them.", "structure": {"cell": {"a": 5.907, "b": 3.401, "c": 5.966, "beta": 109.19}, "sites": [["Ca", "1a", 0, 0, 0], ["Ca", "1e", 0.5, 0.5, 0], ["Pu", "1f", 0, 0.5, 0.5], ["Zr", "1g", 0.5, 0, 0.5], ["N", "2m", 0.2483, 0, 0.7161], ["N", "2n", 0.2679, 0.5, 0.2823]], "relaxed_in": "r²SCAN", "starting_structure": "a calculated one from the Alexandria database"}, "values": {"refractive_index_at_long_wavelengths": 2.95, "electronic_permittivity": 8.78, "refractive_index_at_589_nm": 2.86, "refractive_index_at_589_nm_by_polarisation": {"along b": 2.84, "perpendicular to the bc plane": 2.9, "along c": 2.85}, "birefringence_at_long_wavelengths": 0.573, "birefringence_at_589_nm": 0.067, "abbe_number": null, "onset_of_direct_absorption_at_1_per_μm_eV": 1.54, "onset_above_band_gap_eV": 0.07, "onset_of_direct_absorption_at_10_per_μm_eV": 1.75, "direct_absorption_at_589_nm_per_μm": 27, "efficiency_of_an_ideal_solar_cell_0.5_μm_thick_by_direct_absorption_percent": 29.5}, "ground_state": {"method": "r²SCAN", "program": "dft", "energy_above_hull_meV_per_atom": 8, "magnetic_order": "antiferromagnetic", "kind_of_order_is_decided_in_this_method": false}, "notes_on_the_results": {"notes": ["Spin–orbit coupling takes much of r²SCAN's gap, so this spectrum, which lacks it, may be far from the real one.", "Every transition is moved up by 0.98 eV, which makes the least direct gap 1.53 eV, as in HSE06. The band gap in HSE06 is 1.47 eV, and without phonons nothing is absorbed between the two.", "The transition across r²SCAN's least direct gap is weak: its Kane energy 2|p|²/m is 0.85 eV, as a mean over polarisations. That is summed over the 2 transitions within about 0.03 eV of the lowest. No transition at that point up to 3.0 eV higher has a mean Kane energy of 1 eV.", "Some polarisation reaches 1 per μm at 1.53 eV, and at 1.68 eV all of them do, a spread of 0.15 eV. The first polarisation lies along a and the last perpendicular to the ab plane, 88° apart.", "Up to 9 eV, the mean ε₂, smoothed by 0.1 eV, has 5 peaks, of which the lowest in energy and the most prominent are 6.8 at 2.1 eV, 6.0 at 3.4 eV, 6.4 at 4.1 eV and 6.6 at 7.9 eV.", "Light of 589 nm lies above the direct gap, so the index there is the real part of a complex one, which we haven't tested and which can change fast with the wavelength. The mean index doesn't rise from 656 nm to 486, where it is 3.47 and 2.91, so it has no Abbe number.", "The mean indices, the absorption, its onsets and the efficiency are from n and k averaged over the three principal polarisations, whose permittivities are the eigenvalues of the complex tensor. The electronic permittivity is the mean of those eigenvalues in the static limit, and so needn't be the mean index squared. At 589 nm the three polarisations have indices of 2.84, 2.84 and 2.91, and coefficients 4πk/λ of 47, 7.9 and 27 per μm. The onsets that are given for single polarisations are for linear ones, which needn't be these. Where the polarisations differ much, a real film or powder can be far from their mean, depending on its grains' size and orientation.", "Sunlight (AM1.5G) offers 30.3 mA/cm² above the band gap of 1.47 eV, of which a film 500 nm thick on a mirror, with no reflection at its front, absorbs 27.5 by direct transitions. With only the radiative loss of a perfect absorber with that gap, a film's efficiency would be 29.5%. That is as uncertain as the absorption near the edge.", "The shift exceeds the gap that it corrects, so the strength of the absorption near the edge is uncertain. Where that absorption is strong, the index is uncertain too, even at long wavelengths. A first run for the transitions at the least direct gap, which isn't listed, settled in another electronic state. It was repeated from the ground state's saved density, and its time includes finding that density again. That density is from an SCF without the optical output, with a smearing of 0.05 eV, starting moments of up to 3.61 μB (the ground state's reach 3.61) and the setting mixing: {negative_modes: turned}. The listed iterations are the optical run's alone. In a magnet one shift for all transitions is crude, and those within an ion's own shell, which colour many such crystals, are missing. With Pu, spin–orbit coupling could lower the edge by anything from almost nothing to about 1.2 eV, and no value from this spectrum is corrected for that. If p, d or f levels of Pu form a band edge, spin–orbit coupling mixes them, which can brighten a weak or forbidden transition, though not one that parity forbids, and can shrink the spread between polarisations. r²SCAN misplaces the f levels of Pu, so the transitions from or to them are unreliable.", "The remaining notes are on the crystal's structure and ground state.", "The ground state's moments on plutonium are the spins alone, without the orbital moments that spin–orbit coupling brings. The real moments on plutonium, and their order, may be quite different, or they may vanish.", "The magnetic order is undecided, since the lowest states are too close to rank with confidence.", "The gap depends on the order: in r²SCAN and on the same k-points, another state, with a net moment of 4.0 μB per formula unit, has no gap."]}, "run_times": {"this_property": ["HSE06 single point with band energies, 2 runs (16 atoms, 30 k-points, bands at 7 k-points, spin-polarised): 9.0 to 9.4 min each on 16 vCPUs (Intel Xeon).", "PBEsol+U single point, 2 runs (16 atoms, 18 k-points, spin-polarised): 15 to 16 s each on 4 vCPUs (Intel Xeon).", "PBEsol+U search for the lowest filling of the orbitals (16 atoms, 18 k-points, spin-polarised, light settings): 81 s on 4 vCPUs (Intel Xeon).", "r²SCAN single point with independent-particle optics, stopped by an error (16 atoms, 384 k-points, 103 empty bands, spin-polarised): 13 min on 16 vCPUs (Intel Xeon).", "r²SCAN single point with independent-particle optics, 2 runs (16 atoms, 384 k-points, spin-polarised): 11 min (1 k-point for the optics, 75 empty bands) and 33 min (103 empty bands, k·p interpolation between the k-points) on 16 vCPUs (Intel Xeon).", "Together these used 20 vCPU-hours."]}}